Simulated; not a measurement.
{"formula": "CeIn2GaCl6", "space_group": "P2_1/c", "property": "orbital make-up of the electronic states", "method": {"name": "r²SCAN+U (U = 1 eV on Ce), with Löwdin's projections of the states", "program": "dft", "known_error": "We haven't tested it with a U on an f shell, and without a U another choice of orbitals often changes a share by 10 to 60% of itself, and typically moves a centre by 0.1 eV, or by 0.3 for an early metal's d and 0.7 for a metal's p."}, "notes": ["The DFT code projects the states on free atoms' orbitals, made orthogonal by Löwdin's method, and our own script averages over energy, so counts and shares are approximate.", "A shell's centre is the mean energy of the middle 80% of its filled states, over all its element's atoms, and its marks are the means around their 10% and 90% points. Its count includes its share of the bonds, so a formally empty shell has one too.", "Energies are from the valence-band top, and states are counted down to −12 eV, or −17 for Ce 5d, In 5s, In 5p, Ga 4s, Ga 4p and Cl 3p. A shell may have gaps between its marks, so its centre is a mean and needn't be a level. Weight in a distant band can pull a mark far out, and the centre too.", "The U lowers the filled states of the shell that it acts on and raises the empty ones, so these figures depend on its size.", "The shares of the highest filled and the lowest empty state are means over any states that are degenerate with them. Those within 0.3 eV can differ, since a flatter band nearby can outweigh that state.", "The rest of the states lies in shells that aren't named, such as most elements' outer s, or in no orbital, as between the atoms. Most metals' empty p shells aren't projected on, so their neighbours' counts and shares take in part of that weight.", "The d shell of Ce is wide enough to take in part of the neighbours' states, so its weight in the filled states can be too high.", "These states are calculated without spin–orbit coupling, which would split Ce 4f and In 5p.", "The remaining notes are on the crystal's structure and ground state.", "In our tests on UO₂, CeO₂ and CeF₃, the gap in r²SCAN+U was about 1 to 3 eV too narrow (against the measured gaps in Chen and Kaltsoyannis, J. Phys. Chem. C 126, 11426, 2022; Lukens et al., Chemical Science, 2023; and Itoh et al., Journal of Luminescence, 2009).", "r²SCAN+U can choose the wrong magnetic order, or give one to a crystal that really has none."], "caution": "The crystal's structure or ground state is in some doubt; see the notes after the results.", "structure": {"cell": {"a": 7.259, "b": 8.153, "c": 12.476, "beta": 121.61}, "sites": [["Ce", "2a", 0, 0, 0], ["In", "4e", 0.292, 0.0787, 0.7616], ["Ga", "2d", 0.5, 0, 0.5], ["Cl", "4e", 0.1038, 0.0498, 0.2456], ["Cl", "4e", 0.2307, 0.7101, 0.0673], ["Cl", "4e", 0.3667, 0.1657, 0.0423]], "relaxed_in": "r²SCAN+U (U = 1 eV on Ce)", "starting_structure": "a calculated one from the Alexandria database"}, "values": {"filled_shells": {"Ce 5d": {"electrons_per_atom": 1.5, "centre_eV": null, "lower_mark_eV": null, "upper_mark_eV": -2.3}, "Ce 4f": {"electrons_per_atom": 1.2, "centre_eV": -0.18, "lower_mark_eV": -2.4, "upper_mark_eV": 0.0}, "In 5s": {"electrons_per_atom": 1.9, "centre_eV": -2.44, "lower_mark_eV": -4.8, "upper_mark_eV": -0.8}, "In 5p": {"electrons_per_atom": 0.7, "centre_eV": null, "lower_mark_eV": null, "upper_mark_eV": -2.2}, "Ga 4s": {"electrons_per_atom": 1.9, "centre_eV": -3.32, "lower_mark_eV": -5.3, "upper_mark_eV": -1.0}, "Ga 4p": {"electrons_per_atom": 0.8, "centre_eV": null, "lower_mark_eV": null, "upper_mark_eV": -2.8}, "Cl 3p": {"electrons_per_atom": 5.4, "centre_eV": -3.09, "lower_mark_eV": -4.3, "upper_mark_eV": -2.0}}, "shares_within_0.3_eV_of_the_valence_band_top_percent": {"Ce 4f": 99}, "shares_within_0.3_eV_of_the_conduction_band_bottom_percent": {"Ce 4f": 95, "Cl 3p": 3, "Ga 4p": 1, "the rest": 1}, "shares_of_the_highest_filled_state_percent": {"Ce 4f": 98, "In 5s": 1, "Cl 3p": 1}, "shares_of_the_lowest_empty_state_percent": {"Ce 4f": 93, "Ga 4p": 3, "Cl 3p": 2, "In 5p": 1, "the rest": 1}, "other_spins_edge_below_the_valence_band_top_eV": 0.68, "other_spins_edge_above_the_conduction_band_bottom_eV": 0.72, "top_and_bottom_have_opposite_spins": false}, "ground_state": {"method": "r²SCAN+U", "program": "dft", "energy_above_hull_meV_per_atom": 86, "magnetic_order": "ferromagnetic", "kind_of_order_is_decided_in_this_method": false}, "notes_on_the_results": {"notes": ["Part of Ce 5d lies far down, among the s bands, which pull its lower mark down to −15.3 eV, and can pull its centre too, which comes out at −5.11 eV, so neither is given as a value.", "Part of In 5p lies far down, among the s bands, which pull its lower mark down to −15.1 eV, and can pull its centre too, which comes out at −4.88 eV, so neither is given as a value.", "Part of Ga 4p lies far down, among the s bands, which pull its lower mark down to −15.1 eV, and can pull its centre too, which comes out at −5.24 eV, so neither is given as a value.", "The remaining notes are on the crystal's structure and ground state.", "The magnetic order is undecided, since the lowest states are too close to rank with confidence. The spins lie 7.3 Å or more apart and hardly couple, so they would be paramagnetic at all but the lowest temperatures.", "The electrons with a U may settle in several states, and this is the lowest that a search found in this cell."]}, "run_times": {"this_property": ["r²SCAN+U single point with density of states (20 atoms, 36 k-points, 336-point k-mesh for the density of states, spin-polarised): 4.3 min on 16 vCPUs (Intel Xeon)."]}}